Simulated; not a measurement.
{"formula": "Nb4MnRu3", "space_group": "P4/mmm", "property": "electric field gradients and quadrupole couplings", "method": {"name": "r²SCAN", "program": "dft", "known_error": "In our tests on 74 crystals, none a known magnet or with a U, 83 quadrupole couplings lay typically 10% from the measured ones, but small ones can be far off, and in four salts with nearly degenerate d orbitals Fe's Mössbauer splittings were mostly 1.6 to 3 times too large."}, "notes": ["The gradients are those of the magnetic state, whose order, uneven filling of the orbitals or slight distortion can give a site a gradient or an asymmetry that the structure's symmetry forbids. An NQR line leaves out the hyperfine field of that order, which would split it.", "The remaining notes are on the crystal's structure and ground state.", "r²SCAN can give a metal moments that are too large, or that the real one lacks, and can choose the wrong order."], "caution": "Some of these results are doubtful; see the notes after them.", "values": {"sites": null}, "structure": {"cell": {"a": 3.067, "c": 13.104}, "sites": [["Nb", "2g", 0, 0, 0.1156], ["Nb", "2g", 0, 0, 0.3714], ["Mn", "1c", 0.5, 0.5, 0], ["Ru", "1d", 0.5, 0.5, 0.5], ["Ru", "2h", 0.5, 0.5, 0.238]], "relaxed_in": "r²SCAN", "starting_structure": "a calculated one from the Alexandria database"}, "ground_state": {"method": "r²SCAN", "program": "dft", "energy_above_hull_meV_per_atom": 105, "magnetic_order": "antiferromagnetic"}, "notes_on_the_results": {"notes": ["The gradients are for atoms at rest. Vzz is the tensor's principal value of largest size, in 10²¹ V/m², and η its asymmetry. C_Q is the size of eQVzz/h, for ⁹³Nb, which has spin 9/2 and Q = −320 mb (Stone, IAEA, INDC(NDS)-0833, 2021). A site's number counts its element's sites in the structure's order. None is given as a value, since a gradient at Nb didn't settle.", "At Nb1, Vzz = −0.38 along c and η = 0, so ⁹³Nb has C_Q = 2.98 MHz and its highest NQR line at 0.496 MHz. A coarser mesh of k-points changes it by 18%.", "The gradient at Nb2 didn't settle, since its Vzz of about +0.14 changes by 0.05 on a coarser mesh of k-points.", "By Löwdin's projections, Nb1's d orbitals hold 4.25 electrons, and dxy + dx²−y² − (dxz + dyz)/2 − dz² is +0.02, with z along the axis of Vzz. These counts move charge from anions to cations, so they compare only between sites with like neighbours, and to about 0.03 electron. A positive imbalance makes Vzz more positive, but uneven p orbitals, which aren't counted, often outweigh it.", "Vzz at other sites: Mn +0.96, Ru1 +2.81, Ru2 +1.59.", "At another element's site that isn't called unsure, a coarser mesh of k-points may change the gradient by up to a quarter, or by 0.04 × 10²¹ V/m² where it is small.", "The remaining notes are on the crystal's structure and ground state.", "The ground state leaves out spin–orbit coupling, which is strong on Ru, and can change or remove the moments, and with them the order and any gap."]}, "run_times": {"this_property": ["r²SCAN single point with electric field gradients, 2 runs (16 atoms, spin-polarised): 38 s (392 k-points) and 98 s (900 k-points) on 16 vCPUs (AMD EPYC).", "r²SCAN single point (16 atoms, 392 k-points, spin-polarised): 83 s on 16 vCPUs (AMD EPYC).", "Together these used 58 vCPU-minutes."]}}